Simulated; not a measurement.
{"material": "amorphous SiO₂/largely crystalline HfO₂ with an oxide layer of 75% Nb and 25% Y", "family": "dipole layers between amorphous silica and largely crystalline hafnia", "design": {"dopant": "Y", "codopant": "Nb", "share": 75}, "added_cations_1e14_per_cm2": {"Nb": 5.44, "Y": 1.81}, "method": "Learned potentials made this structure. NEP89 quenched the two films, and PET-MAD relaxed them, and then, with every mass set to 25 u, melted the middle of the stack at 5000 K, held it at 3200 K for 4.5 ps, cooled it to 1400 K in 9 ps and then to 100 K, and relaxed it. r²SCAN at 500 eV (PAW, Γ point, dipole correction) then relaxed it for up to 12 steps, towards 0.12 eV/Å. Atoms tagged 0 stayed where the potentials put them, and those tagged 2 moved as one body. The undoped stacks' and crystalline oxides' values were calculated beforehand in the DFT code, with the same PAW files. A threshold shift is the vacuum step of a blank, which is the same stack with a layer of HfO₂, less this stack's.", "check_against_measurements": "This method missed its check: for six elements, differences between mean shifts were 0.32 V off, where 0.25 was allowed and predicting no change gives 0.44. That supports a large change's direction, and not its size. The other quantities are unchecked. No measured shift was compared for Nb. Measured with Y alone, in other stacks: −0.14 V for 0.1 nm of its oxide, and −0.22 V for 0.7 nm (Zheng et al., IEEE Transactions on Electron Devices, 2022).", "limits": "There is no silicon channel, gate metal or fixed charge, and the layer was put at the interface by hand. The potentials have no explicit long-range electrostatics. PET-MAD's energies favour large dipoles more than r²SCAN's do, so it probably exaggerates differences between layers. The slab's free faces can set its gap. The melt's height is fixed by an assumed volume for each oxide, which the added thickness mostly repeats.", "note": "This is one small glass. Its step scatters from glass to glass by 0.6 to 1.2 V, depending on the layer, so only the mean of many is a prediction. A state's shares are as the DFT code divides it among the atoms, and another division would give other shares.", "zero_of_the_shifts": "The blank only adds HfO₂ to HfO₂, which should shift nothing, yet its vacuum step lies 0.26 ± 0.05 V from that of the stack with no layer, for an unknown cause. So the zero of these shifts is unsure by about that much, and those from the blank were mostly more negative than the measured ones. This layer's mean shift is negative from the blank and positive from the stack with no layer, so the calculation doesn't show which way it moves a threshold.", "threshold_shift_of_all_cells_V": {"mean": -0.268, "standard_error": 0.062, "cells": 126, "mean_from_the_stack_with_no_layer": 0.007}, "r2SCAN": {"vacuum_step_hafnia_less_silica_eV": -0.138, "slab_gap_eV": 3.249, "highest_filled_state_shares": {"O": 0.94, "Si": 0.0, "Hf": 0.05, "Nb": 0.0, "Y": 0.0}, "lowest_empty_state_shares": {"O": 0.33, "Si": 0.01, "Hf": 0.01, "Nb": 0.65, "Y": 0.0}, "threshold_shift_V": -1.539, "largest_force_left_eV_per_angstrom": 0.119, "dopants": {"Nb": {"effective_coordination_number": 4.47, "oxygen_bond_angstrom": 1.905, "share_of_its_oxygens_on_Si": 0.17, "share_of_its_oxygens_on_Hf": 0.58}, "Y": {"effective_coordination_number": 5.31, "oxygen_bond_angstrom": 2.245, "share_of_its_oxygens_on_Si": 0.44, "share_of_its_oxygens_on_Hf": 0.22}}, "Si_O_Si_bridges": 43, "oxygens_on_one_Si": 9, "O_O_bonds": 0}, "structure_from_the_learned_potentials": {"cell_angstrom": [10.5, 10.5, 30.0], "elements": "O O O O Si O O Si Si Si O O Si O O O O Si Si O O O O O Si Si O Si O O O O O Si Si Si O Si Si Si Si O O O O O O Si O O O O O O O O O O Si Si Si O O Si O O Si O O O Si O O O Hf O O Hf O O O Hf O O Hf O Hf Hf O O O O Hf Hf Hf O O O Hf Hf O O O O O O O Hf Hf Hf Hf O O Hf Hf O O O O Hf O O Hf Hf O Hf O Hf O O O Hf O O O O O O Hf O O O O O O O Nb O O O O Y O Y O Nb O O Nb O O O Nb O O O Nb Nb O O", "tags": "01001011111001110110111010011010100000000111001001101010000100000110111021211212122221222112111221122222221111111222111112112112121212122222121111111111111111111111111111", "positions_angstrom": [[6.782, 2.084, 7.591], [9.256, 8.926, 10.548], [2.41, 1.189, 8.388], [6.141, 0.869, 5.351], [9.752, 10.106, 11.53], [6.708, 7.78, 6.619], [5.247, 7.494, 12.345], [9.692, 2.791, 11.019], [9.836, 4.816, 9.748], [6.6, 8.284, 12.048], [2.826, 3.217, 12.629], [4.824, 8.987, 5.472], [7.979, 6.825, 7.037], [3.26, 10.036, 13.677], [4.499, 6.125, 10.146], [2.42, 1.454, 10.83], [10.348, 5.186, 8.273], [2.788, 0.317, 9.722], [8.58, 7.564, 9.977], [9.706, 1.882, 7.993], [4.803, 1.749, 11.891], [7.68, 8.001, 13.211], [9.398, 6.224, 10.442], [5.014, 4.557, 7.788], [5.415, 0.484, 11.103], [10.426, 5.354, 6.657], [1.465, 5.712, 6.205], [3.09, 4.458, 13.633], [2.102, 9.39, 9.411], [2.702, 5.34, 8.483], [8.653, 3.654, 10.054], [10.083, 3.88, 6.101], [9.591, 2.71, 12.587], [9.359, 0.531, 8.828], [7.016, 2.098, 5.978], [4.957, 0.007, 6.079], [5.346, 5.989, 5.529], [6.513, 0.741, 8.448], [1.21, 9.049, 8.111], [5.143, 7.518, 6.139], [9.977, 2.309, 6.447], [7.112, 7.642, 10.632], [8.405, 8.139, 15.759], [3.686, 5.562, 12.626], [9.336, 6.486, 6.162], [7.905, 10.429, 8.466], [4.242, 10.288, 10.219], [2.366, 6.455, 7.356], [0.948, 1.643, 6.112], [6.242, 9.873, 11.921], [6.341, 1.175, 9.97], [7.331, 5.355, 7.227], [8.898, 10.459, 12.775], [8.602, 1.874, 5.638], [3.932, 3.581, 10.088], [1.222, 7.476, 7.901], [6.362, 3.542, 5.578], [3.753, 7.246, 7.002], [2.174, 0.802, 6.792], [4.02, 6.747, 11.604], [5.979, 4.816, 6.508], [10.334, 9.829, 8.386], [5.356, 10.391, 7.677], [4.13, 4.898, 9.104], [1.809, 9.721, 6.764], [0.825, 9.879, 11.653], [3.503, 2.58, 11.325], [3.577, 0.885, 5.971], [9.618, 1.061, 10.429], [2.784, 7.797, 11.652], [8.223, 7.122, 14.481], [8.545, 7.534, 8.357], [7.592, 5.539, 22.822], [5.952, 9.682, 20.895], [2.34, 6.658, 23.119], [2.388, 6.923, 20.916], [1.925, 6.547, 17.134], [9.342, 1.407, 23.12], [2.407, 1.547, 21.037], [7.589, 8.065, 22.63], [6.005, 3.078, 16.459], [4.09, 4.075, 24.219], [4.082, 2.818, 22.636], [5.84, 8.031, 24.582], [2.339, 1.41, 23.12], [4.383, 4.693, 19.968], [5.842, 6.657, 23.114], [4.089, 9.324, 24.217], [2.342, 5.224, 24.649], [8.774, 2.912, 15.322], [7.381, 9.696, 18.775], [0.587, 8.065, 22.633], [5.844, 5.933, 19.341], [1.269, 10.253, 18.138], [3.884, 2.836, 20.474], [5.843, 5.223, 24.643], [0.588, 2.816, 22.638], [0.436, 1.26, 18.981], [8.786, 9.417, 17.241], [5.841, 1.407, 23.119], [9.341, 2.78, 24.591], [2.338, 8.031, 24.588], [5.84, 10.471, 24.646], [2.341, 10.473, 24.647], [4.09, 0.292, 22.827], [7.59, 2.815, 22.635], [3.226, 4.294, 17.486], [0.443, 7.978, 20.387], [7.802, 2.788, 20.529], [9.084, 5.49, 19.243], [3.911, 8.374, 20.404], [4.405, 7.114, 15.522], [7.681, 7.024, 18.944], [0.59, 9.32, 24.218], [7.591, 9.32, 24.216], [9.341, 10.47, 24.647], [9.276, 1.542, 21.08], [4.056, 7.045, 18.905], [5.787, 7.133, 20.945], [7.722, 8.401, 20.546], [9.217, 6.734, 20.979], [7.591, 0.29, 22.829], [2.529, 5.554, 18.976], [3.969, 2.622, 16.895], [9.339, 8.028, 24.585], [0.584, 2.447, 20.495], [9.611, 3.867, 20.272], [7.592, 4.073, 24.216], [5.831, 1.817, 20.933], [9.339, 5.222, 24.645], [0.502, 6.168, 19.196], [0.591, 4.072, 24.222], [2.031, 3.821, 19.958], [5.839, 2.783, 24.587], [6.938, 6.066, 14.743], [0.591, 0.289, 22.828], [0.592, 5.537, 22.829], [2.339, 2.782, 24.592], [9.342, 6.656, 23.116], [4.082, 8.067, 22.633], [4.465, 9.796, 18.88], [4.089, 5.541, 22.828], [7.302, 1.849, 18.782], [0.817, 10.027, 14.205], [9.432, 9.245, 20.804], [0.914, 2.043, 14.785], [2.59, 7.596, 15.871], [0.418, 3.845, 10.571], [5.906, 5.571, 17.351], [9.426, 6.137, 14.174], [1.766, 4.82, 14.405], [10.27, 4.159, 14.198], [7.199, 4.64, 20.049], [9.491, 0.859, 14.634], [2.382, 1.258, 17.089], [7.751, 2.621, 16.905], [2.049, 9.221, 19.817], [2.429, 9.349, 16.445], [5.889, 0.327, 19.402], [4.292, 4.273, 14.771], [10.388, 10.432, 16.575], [3.719, 1.732, 15.048], [5.427, 5.554, 15.631], [7.959, 0.675, 16.433], [8.588, 4.111, 17.728], [4.534, 1.917, 18.75], [1.952, 9.023, 12.966], [2.169, 0.743, 15.191], [1.729, 7.551, 14.222], [10.319, 8.74, 18.438]]}, "structure_after_r2SCAN": {"cell_angstrom": [10.5, 10.5, 30.0], "elements": "O O O O Si O O Si Si Si O O Si O O O O Si Si O O O O O Si Si O Si O O O O O Si Si Si O Si Si Si Si O O O O O O Si O O O O O O O O O O Si Si Si O O Si O O Si O O O Si O O O Hf O O Hf O O O Hf O O Hf O Hf Hf O O O O Hf Hf Hf O O O Hf Hf O O O O O O O Hf Hf Hf Hf O O Hf Hf O O O O Hf O O Hf Hf O Hf O Hf O O O Hf O O O O O O Hf O O O O O O O Nb O O O O Y O Y O Nb O O Nb O O O Nb O O O Nb Nb O O", "tags": "01001011111001110110111010011010100000000111001001101010000100000110111021211212122221222112111221122222221111111222111112112112121212122222121111111111111111111111111111", "positions_angstrom": [[6.782, 2.084, 7.591], [9.24, 8.943, 10.526], [2.41, 1.189, 8.388], [6.141, 0.869, 5.351], [9.75, 10.111, 11.522], [6.708, 7.78, 6.619], [5.227, 7.439, 12.338], [9.722, 2.8, 11.016], [9.851, 4.819, 9.754], [6.579, 8.235, 12.06], [2.744, 3.18, 12.588], [4.824, 8.987, 5.472], [7.979, 6.825, 7.037], [3.206, 9.868, 13.7], [4.508, 6.113, 10.137], [2.4, 1.438, 10.814], [10.348, 5.186, 8.273], [2.783, 0.306, 9.72], [8.584, 7.565, 9.981], [9.706, 1.882, 7.993], [4.776, 1.733, 11.881], [7.648, 7.924, 13.228], [9.422, 6.235, 10.439], [5.014, 4.557, 7.788], [5.4, 0.458, 11.113], [10.426, 5.354, 6.657], [1.465, 5.712, 6.205], [3.011, 4.415, 13.596], [2.113, 9.378, 9.396], [2.702, 5.34, 8.483], [8.666, 3.665, 10.069], [10.083, 3.88, 6.101], [9.626, 2.715, 12.579], [9.359, 0.531, 8.828], [7.016, 2.098, 5.978], [4.957, 0.007, 6.079], [5.346, 5.989, 5.529], [6.513, 0.741, 8.448], [1.21, 9.049, 8.111], [5.143, 7.518, 6.139], [9.977, 2.309, 6.447], [7.118, 7.623, 10.638], [8.252, 8.009, 15.79], [3.62, 5.516, 12.59], [9.336, 6.486, 6.162], [7.905, 10.429, 8.466], [4.233, 10.275, 10.212], [2.366, 6.455, 7.356], [0.948, 1.643, 6.112], [6.204, 9.826, 11.925], [6.333, 1.146, 9.977], [7.331, 5.355, 7.227], [8.852, 10.457, 12.736], [8.602, 1.874, 5.638], [3.923, 3.567, 10.073], [1.222, 7.476, 7.901], [6.362, 3.542, 5.578], [3.753, 7.246, 7.002], [2.174, 0.802, 6.792], [3.997, 6.709, 11.596], [5.979, 4.816, 6.508], [10.334, 9.829, 8.386], [5.356, 10.391, 7.677], [4.13, 4.898, 9.104], [1.809, 9.721, 6.764], [0.818, 9.869, 11.624], [3.477, 2.567, 11.308], [3.577, 0.885, 5.971], [9.635, 1.07, 10.417], [2.766, 7.76, 11.602], [8.086, 6.996, 14.516], [8.545, 7.534, 8.357], [7.317, 5.32, 22.813], [5.69, 9.472, 20.878], [2.065, 6.439, 23.11], [2.138, 6.704, 20.902], [1.626, 6.328, 17.11], [9.067, 1.187, 23.111], [2.141, 1.348, 21.023], [7.315, 7.846, 22.621], [5.826, 3.007, 16.439], [3.815, 3.855, 24.21], [3.807, 2.599, 22.626], [5.566, 7.812, 24.572], [2.065, 1.19, 23.111], [4.106, 4.493, 20.001], [5.567, 6.438, 23.104], [3.815, 9.104, 24.208], [2.068, 5.005, 24.639], [8.614, 2.761, 15.323], [7.15, 9.522, 18.758], [0.312, 7.845, 22.623], [5.574, 5.718, 19.356], [1.117, 10.044, 18.15], [3.62, 2.626, 20.47], [5.569, 5.003, 24.633], [0.314, 2.596, 22.628], [0.209, 1.043, 18.939], [8.622, 9.274, 17.272], [5.566, 1.188, 23.109], [9.066, 2.56, 24.581], [2.063, 7.812, 24.579], [5.566, 10.252, 24.636], [2.067, 10.254, 24.637], [3.815, 0.073, 22.817], [7.315, 2.596, 22.625], [3.066, 4.139, 17.456], [0.189, 7.789, 20.392], [7.544, 2.58, 20.53], [8.832, 5.3, 19.274], [3.663, 8.157, 20.408], [4.151, 6.822, 15.543], [7.42, 6.828, 18.975], [0.315, 9.101, 24.208], [7.316, 9.1, 24.206], [9.066, 10.25, 24.638], [9.013, 1.328, 21.056], [3.801, 6.847, 18.892], [5.512, 6.922, 20.948], [7.456, 8.199, 20.549], [8.963, 6.533, 20.984], [7.316, 0.071, 22.819], [2.261, 5.364, 18.975], [3.807, 2.468, 16.905], [9.065, 7.809, 24.576], [0.32, 2.227, 20.47], [9.349, 3.658, 20.275], [7.317, 3.854, 24.206], [5.573, 1.586, 20.92], [9.065, 5.003, 24.635], [0.247, 5.974, 19.21], [0.316, 3.852, 24.212], [1.771, 3.585, 19.874], [5.565, 2.563, 24.577], [6.767, 5.99, 14.729], [0.316, 0.069, 22.818], [0.318, 5.318, 22.819], [2.064, 2.563, 24.583], [9.068, 6.437, 23.106], [3.807, 7.848, 22.623], [4.19, 9.619, 18.875], [3.815, 5.322, 22.818], [7.066, 1.687, 18.749], [0.736, 9.967, 14.164], [9.163, 9.04, 20.79], [0.788, 1.938, 14.909], [2.343, 7.345, 15.843], [0.447, 3.837, 10.535], [5.771, 5.453, 17.361], [9.288, 5.99, 14.268], [1.694, 4.804, 14.379], [10.194, 4.035, 14.312], [6.942, 4.428, 20.034], [9.381, 0.725, 14.688], [2.255, 1.045, 17.128], [7.569, 2.476, 16.902], [1.809, 9.028, 19.863], [2.242, 9.107, 16.43], [5.64, 0.123, 19.384], [4.196, 4.11, 14.696], [10.259, 10.233, 16.554], [3.574, 1.565, 15.069], [5.311, 5.35, 15.642], [7.832, 0.542, 16.447], [8.423, 3.935, 17.713], [4.34, 1.75, 18.742], [1.895, 8.922, 12.947], [2.029, 0.576, 15.234], [1.532, 7.468, 14.156], [10.128, 8.571, 18.448]]}, "run_times": ["melt and quench of 2 cells with the learned potential PET-MAD, 64 runs (170 atoms): 3,307 to 7,091 s each on 4 vCPUs (AMD EPYC, Intel Xeon).", "r²SCAN relaxation, 127 runs (170 atoms): 112 to 1,051 s each on 16 vCPUs (AMD EPYC, Intel Xeon).", "HSE06 single point, 4 runs (170 atoms): 429 to 949 s each on 16 vCPUs (AMD EPYC, Intel Xeon)."]}